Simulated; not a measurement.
{"formula": "Ba3Pd2", "space_group": "R-3c", "property": "magnetic ground state among collinear orders", "method": {"name": "r²SCAN", "program": "dft", "known_error": "On metals with no moment on V to Ni or in an f shell in our tests, it told rightly whether a magnet has a net moment or is an antiferromagnet in 4 of 7, gave moments to 7 of 18 that have no magnetic order, and made weak magnets' moments several times too large. Its competing phases and elements may have used any of our builds. Put on one zero, their energies agreed within 0.13 meV per atom in nine of ten, but about one magnetic run in fifty ended in another state."}, "caution": "Some of these results are doubtful; see the notes after them.", "values": {"magnetic_order": "ferromagnetic", "kind_of_order_is_decided_in_this_method": false, "net_moment_μB_per_formula_unit": 0.19, "magnetisation_T": 0.011, "spin_polarisation_at_fermi_level_percent": -37, "list_of_orders": [{"order": "parallel spins", "energy_meV_per_magnetic_atom": 0}, {"order": "no moments", "energy_meV_per_magnetic_atom": 4.1}]}, "structure": {"cell": {"a": 7.861, "c": 22.466}, "sites": [["Ba", "18e", 0.3222, 0, 0.25], ["Pd", "12c", 0, 0, 0.1633]], "relaxed_in": "r²SCAN", "starting_structure": "a calculated one from the Alexandria database"}, "ground_state": {"method": "r²SCAN", "program": "dft", "energy_above_hull_meV_per_atom": 41}, "notes_on_the_results": {"notes": ["By their coarse meshes of k-points, the list's energies can be several meV off.", "The polarisation is averaged over about 0.1 eV, and is negative since it favours the minority spin.", "Another structure of this formula, one built by analogy with a form of Ca₃Pd₂, in space group R-3, lies 34 meV per atom below the crystal.", "The magnetic order is undecided, since no order with opposed spins was tried. The values are for parallel spins. The moment lies between the atoms. DFT often gives a metal weak moments that the real one lacks, so this one's may not be real.", "This is the lowest state found from two collinear starts. The list's distances and energies, per Pd, are from rougher runs with fewer k-points, on the structure relaxed from parallel spins. With the two compared states relaxed and with the full k-points, the best other state lies 3.0 meV per Pd higher. Most of the moment lies outside the spheres of the atoms that count as magnetic, so these energies aren't couplings between those atoms' spins."]}}